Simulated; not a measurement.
{"formula": "CsAlBr4", "space_group": "Pnma", "property": "relaxed structure and formation energy", "method": {"name": "r²SCAN+rVV10", "program": "dft", "known_error": "On compounds with a large volume per atom in our tests, it missed measured formation enthalpies by 0.06 eV per atom and volumes by 1.7% on average. Its competing phases and elements may have used one too. Put on one zero, their energies agreed within 0.13 meV per atom in nine of ten, but about one magnetic run in fifty ended in another state."}, "notes": ["A learned potential took the relaxation's first steps, and DFT finished it. No distortion of lower symmetry was looked for, except any that an order of spins or orbitals brings, so the crystal may be unstable against one.", "The hull is built from a list of measured and predicted phases of these elements, in the same method. Most of those were relaxed by a learned potential and then loosely by DFT, which in a few left the potential's cell as it was.", "A label such as Br1 counts that element's sites, in the structure's order.", "The formation energy is relative to bcc Cs, fcc Al and solid Br₂.", "The gap of a halide in r²SCAN+rVV10 is typically 25 to 35% too narrow, by our tests."], "caution": "Some of these results are doubtful; see the notes after them.", "values": {"formation_energy_eV_per_atom": -1.629, "energy_above_hull_meV_per_atom": 5, "cohesive_energy_eV_per_atom": 3.37, "band_gap_eV": 5.04, "gap_is_direct": true, "least_direct_gap_eV": 5.04, "density_g_per_cm3": 3.64, "volume_Å3_per_atom": 36.5, "magnetic_order": "none", "dimensions_of_bonding": 3, "is_polar": false, "nearest_neighbours_Å": {"Al–Br": 2.3, "Cs–Br": 3.66}, "neighbours": {"Cs": "10 Br at 3.66 to 4.03 Å [2 more Br at 4.60 Å]", "Al": "4 Br (2 at 2.30 and 2 at 2.31 Å) [AlBr₄ tetrahedron, angles 106 to 113°]", "Br1": "1 Al at 2.30 Å and 3 Cs (1 at 3.79 and 2 at 4.03 Å)", "Br2": "1 Al at 2.30 Å and 1 Cs at 3.66 Å", "Br3": "1 Al at 2.31 Å and 3 Cs (1 at 3.68, 1 at 3.76 and 1 at 3.99 Å)"}, "lowest_mixture_of_other_formulas": [{"formula": "AlBr3", "space_group": "C2/m", "share_of_atoms": 0.667, "formation_energy_eV_per_atom": -1.246, "structure_is_by_analogy": true}, {"formula": "CsBr", "space_group": "Pm-3m", "share_of_atoms": 0.333, "formation_energy_eV_per_atom": -2.06, "structure_is_from": "the Materials Project"}], "energy_above_that_mixture_meV_per_atom": -112}, "measured": ["Measured at 293 K: a = 12.214 Å, b = 7.530 Å and c = 9.929 Å (Acta Chemica Scandinavica, 1997; COD 1557179). The relaxed volume is 4.1% smaller. In the measured cell, the relaxed fractional coordinates put every atom within 0.13 Å of its measured place.", "Measured: volume 38.05 Å³/atom (293 K, diffraction)."], "structure": {"cell": {"a": 12.082, "b": 7.404, "c": 9.791}, "sites": [["Cs", "4c", 0.1811, 0.25, 0.1731], ["Al", "4c", 0.0727, 0.25, 0.6926], ["Br", "4c", 0.2277, 0.25, 0.5555], ["Br", "4c", 0.4101, 0.25, 0.9291], ["Br", "8d", 0.0818, 0.0002, 0.8335]], "relaxed_in": "r²SCAN+rVV10", "before_relaxation": {"source": "a measured one from the Crystallography Open Database", "space_group": "Pnma", "cell": {"a": 12.214, "b": 7.53, "c": 9.929}, "sites": [["Cs", "4c", 0.1758, 0.25, 0.1763], ["Al", "4c", 0.066, 0.25, 0.693], ["Br", "4c", 0.2191, 0.25, 0.5493], ["Br", "4c", 0.411, 0.25, 0.92], ["Br", "8d", 0.0808, 0.0097, 0.8315]]}}, "notes_on_the_results": {"notes": ["In a separate calculation of its elastic constants at 0 K, a strain lowered the structure's energy, so it came out mechanically unstable. These values are for it undistorted.", "The crystal lies 5 meV per atom above another structure of this formula, one built by analogy with a form of CsTlBr₄, in space group P2_12_12_1. That structure has a formation energy of −1.634 eV per atom and 34.7 Å³ per atom, and is listed with 24 atoms in its primitive cell. On its own mesh of k-points, that structure's gap is 5.0 eV in r²SCAN+rVV10.", "The AlBr₃ in the mixture lies 26 meV per atom below a measured form, which is in space group P2_1/c (COD 1557154).", "No moments survive from a start with parallel spins.", "The band gap is direct, at Γ."]}, "run_times": {"relaxation_and_ground_state": ["The learned potential PET-MAD, first guess at the structure, which DFT may not use (24 atoms): 23 s on 4 vCPUs (AMD EPYC).", "r²SCAN+rVV10 single point (24 atoms, 12 k-points, spin-polarised): 13 s on 16 vCPUs (AMD EPYC).", "r²SCAN+rVV10 relaxation, 2 runs (24 atoms): 14 s (54 k-points, 2 steps) and 19 s (12 k-points, 7 steps) on 16 vCPUs (AMD EPYC).", "r²SCAN+rVV10 single point with band energies, 2 runs (24 atoms, 12 k-points): 7 s (bands at 4 k-points) and 16 s (bands at 47 k-points) on 16 vCPUs (AMD EPYC).", "Together these used 20 vCPU-minutes."]}}